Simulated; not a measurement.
{"formula": "CsPtO3", "space_group": "P6_3/mmc", "property": "orbital make-up of the electronic states", "method": {"name": "r²SCAN, with Löwdin's projections of the states", "program": "our DFT code", "known_error": "In our tests on 61 crystals, our DFT code and VASP agreed within 0.05 eV on a centre and 1 point on a share nine times in ten, but another choice of orbitals often changes a share by 10 to 60% of itself, and typically moves a centre by 0.1 eV, or by 0.3 for an early metal's d and 0.7 for a metal's p."}, "notes": ["Our DFT code projects the states on free atoms' orbitals, made orthogonal by Löwdin's method, and our own script averages over energy, so counts and shares are approximate.", "A shell's centre is the mean energy of the middle 80% of its filled states, over all its element's atoms, and its marks are the means around their 10% and 90% points. Its count includes its share of the bonds, so a formally empty shell has one too.", "What a shell has below the lowest energy that is counted, as in the 2s bands of N, O and F, is left out, so its count can be short.", "Energies are from the valence-band top, and states are counted down to −12 eV, or −17 for Cs 5p. A shell may have gaps between its marks, so its centre is a mean and needn't be a level. Weight in a distant band can pull a mark far out, and the centre too.", "The shares of the highest filled and the lowest empty state are means over any states that are degenerate with them. Those within 0.3 eV can differ, since a flatter band nearby can outweigh that state.", "The rest of the states lies in shells that aren't named, such as most elements' outer s, or in no orbital, as between the atoms. Most metals' empty p shells aren't projected on, so their neighbours' counts and shares take in part of that weight.", "The empty d shell of Cs isn't projected on, so the other atoms' shares take in part of that weight.", "These states are calculated without spin–orbit coupling, which would split Cs 5p and Pt 5d, and could mix or swap the make-up of the band edges.", "The remaining notes are on the crystal's structure and ground state.", "With spin–orbit coupling a gap in r²SCAN is usually too narrow, so it needn't be nearer the real one than the gap without.", "r²SCAN can choose the wrong magnetic order, or give one to a crystal that really has none."], "caution": "The crystal's structure or ground state is in some doubt; see the notes after the results.", "structure": {"cell": {"a": 6.327, "c": 5.448}, "sites": [["Cs", "2c", "1/3", "2/3", 0.25], ["Pt", "2a", 0, 0, 0], ["O", "6h", 0.8678, 0.7356, 0.25]], "relaxed_in": "r²SCAN", "starting_structure": "a calculated one from the Alexandria database"}, "values": {"filled_shells": {"Cs 5p": {"electrons_per_atom": 6.0, "centre_eV": -6.95, "lower_mark_eV": -7.4, "upper_mark_eV": -5.8}, "Pt 5d": {"electrons_per_atom": 7.4, "centre_eV": -4.3, "lower_mark_eV": -7.0, "upper_mark_eV": -0.7}, "O 2p": {"electrons_per_atom": 4.8, "centre_eV": -3.0, "lower_mark_eV": -6.4, "upper_mark_eV": -0.8}}, "shares_within_0.3_eV_of_the_valence_band_top_percent": {"O 2p": 62, "Pt 5d": 35, "the rest": 3}, "shares_within_0.3_eV_of_the_conduction_band_bottom_percent": {"O 2p": 63, "Pt 5d": 34, "the rest": 3}, "shares_of_the_highest_filled_state_percent": {"O 2p": 64, "Pt 5d": 33, "the rest": 3}, "shares_of_the_lowest_empty_state_percent": {"O 2p": 61, "Pt 5d": 35, "the rest": 4}}, "ground_state": {"method": "r²SCAN", "program": "our DFT code", "energy_above_hull_meV_per_atom": 0, "magnetic_order": "antiferromagnetic"}, "notes_on_the_results": {"notes": ["The highest energy at which Cs 5p holds most of the states is −6.69 eV, with no empty range between that and the next filled states.", "The remaining notes are on the crystal's structure and ground state.", "In r²SCAN, a gap as narrow as this crystal's is often half the real one, or less.", "Spin–orbit coupling takes the ground state's largest spin moment from 0.18 to 0.03 μB."]}, "run_times": {"this_property": ["Our DFT code, r²SCAN single point with density of states (20 atoms, 6×6×6 k-mesh, 10×10×10 k-mesh for the density of states, spin-polarised): 3.5 min on 16 vCPUs (Intel Xeon)."]}}